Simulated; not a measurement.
{"formula": "Ni2PdPt", "space_group": "P4/mmm", "property": "plasma frequency and Fermi velocity", "method": {"name": "r²SCAN", "program": "The DFT code and BoltzTraP2 26.3.1", "known_error": "In our tests on 28 metals, its plasma frequencies missed the measured ones by 13% in the median and were mostly too high, most of all in the magnets Fe and FeSn, at 1.7 and 2.6 times the measured."}, "notes": ["BoltzTraP2 interpolated the bands from 855 irreducible k-points. The sums over the Fermi surface are at 300 K, without spin–orbit coupling. The plasma frequency is Drude's, unscreened. All electrons are taken to have one mean free path λ, which isn't calculated. Correlations that make electrons heavier are left out.", "These are the figures of the magnetic order that is given, and can change much with that order.", "The remaining notes are on the crystal's structure and ground state.", "r²SCAN can give a metal moments that are too large, or that the real one lacks, and can choose the wrong order."], "values": {"plasma_frequency_eV": 6.64, "rms_fermi_velocity_1e5_m_per_s": 4.21, "resistivity_times_mean_free_path_1e-16_ohm_m2": 5.95, "lowest_plasma_frequency_eV": 6.53, "highest_plasma_frequency_eV": 6.69, "resistivity_times_mean_free_path_along_best_axis_1e-16_ohm_m2": 5.88, "resistivity_times_mean_free_path_along_worst_axis_1e-16_ohm_m2": 6.1, "spin_polarisation_of_current_percent": 14}, "structure": {"cell": {"a": 3.826, "c": 3.553}, "sites": [["Ni", "2e", 0, 0.5, 0.5], ["Pd", "1a", 0, 0, 0], ["Pt", "1c", 0.5, 0.5, 0]], "relaxed_in": "r²SCAN", "starting_structure": "a calculated one from the Alexandria database"}, "ground_state": {"method": "r²SCAN", "program": "dft", "energy_above_hull_meV_per_atom": 31, "magnetic_order": "ferromagnetic"}, "notes_on_the_results": {"notes": ["The plasma frequency is 6.69 eV in the ab plane and 6.53 along c, with a root mean square of 6.64.", "The resistivity times λ is 5.88 × 10⁻¹⁶ Ω m² in the ab plane and 6.10 along c, with a harmonic mean of 5.95.", "The mean plasma frequency is 5.02 eV for the majority spin and 4.34 eV for the minority spin, which add in squares. In these sums the two spins have 0.17 and 1.06 states per eV and atom, with root-mean-square velocities of 8.49 and 2.97 × 10⁵ m/s. With one relaxation time, the current's spin polarisation is 14%, in favour of the majority spin."]}, "run_times": {"this_property": ["r²SCAN single point with band energies, 6 runs (4 atoms, 4,056 k-points, spin-polarised): from 9 s (bands at 343 k-points) to 15 s (bands at 320 k-points) on 16 vCPUs, summing to 72 s.", "BoltzTraP2, band interpolation and Boltzmann transport, 3 runs (4 atoms): from 28 s (16 bands, 140 irreducible k-points) to 31 s (16 bands, 343 irreducible k-points) on 4 vCPUs (Intel Xeon), summing to 87 s.", "Together these used 25 vCPU-minutes."]}}